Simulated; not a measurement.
{"formula": "LuNiAl2", "space_group": "Cmcm", "property": "relaxed structure and formation energy", "method": {"name": "r²SCAN", "program": "dft", "known_error": "On alloys and other crystals with few anions or none in our tests, it missed measured formation enthalpies by 0.05 eV per atom and volumes by 1.5% on average. Its competing phases and elements may have used one too. Put on one zero, their energies agreed within 0.13 meV per atom in nine of ten, but about one magnetic run in fifty ended in another state."}, "notes": ["A learned potential took the relaxation's first steps, and DFT finished it. No distortion of lower symmetry was looked for, except any that an order of spins or orbitals brings, so the crystal may be unstable against one.", "The hull is built from a list of measured and predicted phases of these elements, in the same method. Most of those were relaxed by a learned potential and then loosely by DFT, which in a few left the potential's cell as it was.", "In our tests the cohesive energies of 22 transition metals missed by 0.4 eV per atom on average, and a compound carries its elements' errors in proportion.", "The states at the Fermi level are averaged over about 0.1 eV.", "The formation energy is relative to hcp Lu (ferromagnetic in r²SCAN, unlike the real metal; the moments lower it by about 25 meV per atom), ferromagnetic fcc Ni and fcc Al.", "Our list of phases has no other structure of this formula, so none was compared."], "structure": {"cell": {"a": 4.014, "b": 9.84, "c": 6.779}, "sites": [["Lu", "4c", 0, 0.0634, 0.25], ["Ni", "4c", 0, 0.786, 0.25], ["Al", "8f", 0, 0.3467, 0.0536]], "relaxed_in": "r²SCAN", "before_relaxation": {"source": "a calculated one from the Materials Project", "space_group": "Cmcm", "cell": {"a": 4.017, "b": 9.81, "c": 6.804}, "sites": [["Lu", "4c", 0, 0.0629, 0.25], ["Ni", "4c", 0, 0.7861, 0.25], ["Al", "8f", 0, 0.3461, 0.0537]]}}, "values": {"formation_energy_eV_per_atom": -0.683, "energy_above_hull_meV_per_atom": 0, "cohesive_energy_eV_per_atom": 4.72, "band_gap_eV": 0.0, "states_at_fermi_level_per_eV_per_atom": 0.37, "unenhanced_sommerfeld_coefficient_mJ_per_K2_per_mol_of_atoms": 0.87, "density_g_per_cm3": 7.13, "volume_Å3_per_atom": 16.74, "magnetic_order": "none", "dimensions_of_bonding": 3, "is_polar": false, "nearest_neighbours_Å": {"Ni–Al": 2.44, "Lu–Ni": 2.73}, "neighbours": {"Lu": "3 Ni (1 at 2.73 and 2 at 2.97 Å), 10 Al (4 at 3.01, 2 at 3.09 and 4 at 3.22 Å) and 2 Lu at 3.61 Å", "Ni": "6 Al (2 at 2.44 and 4 at 2.48 Å) and 3 Lu (1 at 2.73 and 2 at 2.97 Å)", "Al": "3 Ni (1 at 2.44 and 2 at 2.48 Å), 4 Al (1 at 2.66, 2 at 2.86 and 1 at 3.10 Å) and 5 Lu (2 at 3.01, 1 at 3.09 and 2 at 3.22 Å)"}, "lowest_mixture_of_other_formulas": [{"formula": "LuNi2Al3", "space_group": "P6/mmm", "share_of_atoms": 0.5, "formation_energy_eV_per_atom": -0.679, "structure_is_from": "the Materials Project"}, {"formula": "Lu3NiAl5", "space_group": "P-62m", "share_of_atoms": 0.375, "formation_energy_eV_per_atom": -0.59, "structure_is_by_analogy": true}, {"formula": "LuNiAl", "space_group": "Pnma", "share_of_atoms": 0.125, "formation_energy_eV_per_atom": -0.639, "structure_is_by_analogy": true}], "energy_above_that_mixture_meV_per_atom": -42}, "notes_on_the_results": {"notes": ["The relaxed crystal is itself among the listed phases, one from the Materials Project, and the Materials Project or the COD lists a sample in its space group.", "No lower state came from starting with parallel or opposed spins."]}, "run_times": {"relaxation_and_ground_state": ["r²SCAN single point, 8 runs (8 atoms): from 9 s (240 k-points, light settings) to 32 s (240 k-points, spin-polarised, light settings) on 4 vCPUs (AMD EPYC), summing to 2.4 min.", "r²SCAN single point, 4 runs (16 atoms, spin-polarised, light settings): from 9 s (120 k-points) to 13 s (144 k-points) on 16 vCPUs (AMD EPYC), summing to 44 s.", "r²SCAN relaxation, 2 runs (8 atoms): 9 s (288 k-points, 6 steps) and 14 s (750 k-points, 5 steps) on 16 vCPUs (AMD EPYC).", "r²SCAN single point with band energies (8 atoms, 320 k-points, bands at 286 k-points): 10 s on 16 vCPUs (AMD EPYC).", "Together these used 30 vCPU-minutes."]}}